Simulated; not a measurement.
{"formula": "LiIrSn4", "space_group": "I4/mcm", "property": "Seebeck coefficient against doping and temperature", "of": {"carriers": "electrons"}, "method": {"name": "Boltzmann equation at a constant relaxation time, on r²SCAN's bands with spin–orbit coupling", "program": "The DFT code and BoltzTraP2 26.3.1", "known_error": "In our tests on six undoped semimetals at 300 K, it had the wrong sign in four, and missed the measured coefficients by 9 to 177 μV/K. In later tests with the DFT code on ScAs and WSi₂, whose bands overlap by over 1 eV, it had the right signs, and missed their small coefficients by up to 7 μV/K. Our only test on a doped crystal whose bands overlap by over 0.1 eV in r²SCAN was Cu₃SbSe₄, which is really a semiconductor, and there it missed measured coefficients by up to 340 μV/K."}, "notes": ["BoltzTraP2 interpolated the bands from 624 k-points that symmetry leaves distinct, and misses further points near the edges by about 8 meV.", "Each mass is that of one parabolic band with as many electrons and the same conductivity or Seebeck coefficient. Those are of the electrons alone, and count the undoped crystal's own among them.", "The values without an axis are for grains of all orientations side by side.", "While one sign of carrier conducts, the coefficient depends on how the relaxation time changes with energy, and not on its length. The second set of values has scattering in proportion to the density of states, which in doped crystals missed measurements by more, nearly always falling short, and sometimes had the wrong sign. Among undoped semimetals it had the measured sign in CoSi, NbP, NbAs, TaAs and ScAs, but on r²SCAN's bands not in Fe₂VAl.", "Doping only moves the Fermi level in the static crystal's bands, which is crude at 10²¹ per cm³. Phonon drag and polarons are left out, and whether the crystal can be so doped or so heated isn't calculated."], "caution": "Some of these results are doubtful; see the notes after them.", "structure": {"cell": {"a": 6.62, "c": 11.399}, "sites": [["Li", "4c", 0, 0, 0], ["Ir", "4a", 0, 0, 0.25], ["Sn", "16l", 0.1578, 0.6578, 0.135]], "relaxed_in": "r²SCAN", "starting_structure": "a measured one from the Crystallography Open Database"}, "values": {"net_doping_per_cm3": [1e+18, 1e+19, 1e+20, 1e+21], "seebeck_coefficient_microvolt_per_K": {"300 K": [-21, -21, -26, -26], "600 K": [-19, -19, -23, -37], "900 K": [-14, -14, -17, -35]}, "seebeck_coefficient_with_scattering_by_density_of_states_microvolt_per_K": {"300 K": [-2, -3, -8, -24], "600 K": [16, 15, 10, -20], "900 K": [28, 28, 25, -2]}, "seebeck_coefficient_by_axis_microvolt_per_K": {"a": {"300 K": [-11, -11, -13, -20], "600 K": [-18, -18, -20, -34], "900 K": [-22, -22, -25, -41]}, "c": {"300 K": [-26, -27, -33, -28], "600 K": [-19, -19, -24, -38], "900 K": [-10, -10, -14, -32]}}, "conductivity_over_relaxation_time_1e18_per_ohm_m_s": {"300 K": [110, 110, 120, 170], "600 K": [130, 130, 130, 170], "900 K": [150, 150, 150, 170]}, "conductivity_over_relaxation_time_by_axis_1e18_per_ohm_m_s": {"a": {"300 K": [61, 61, 62, 77], "600 K": [65, 65, 66, 79], "900 K": [70, 70, 70, 82]}, "c": {"300 K": [220, 220, 230, 370], "600 K": [270, 270, 270, 360], "900 K": [310, 310, 310, 360]}}, "undoped_seebeck_coefficient_microvolt_per_K": {"300 K": -21, "600 K": -19, "900 K": -14}, "undoped_seebeck_coefficient_with_scattering_by_density_of_states_microvolt_per_K": {"300 K": -2, "600 K": 16, "900 K": 28}, "undoped_seebeck_coefficient_by_axis_microvolt_per_K": {"a": {"300 K": -11, "600 K": -18, "900 K": -22}, "c": {"300 K": -26, "600 K": -19, "900 K": -10}}, "undoped_conductivity_over_relaxation_time_1e18_per_ohm_m_s": {"300 K": 110, "600 K": 130, "900 K": 150}, "undoped_conductivity_over_relaxation_time_by_axis_1e18_per_ohm_m_s": {"a": {"300 K": 61, "600 K": 65, "900 K": 70}, "c": {"300 K": 220, "600 K": 270, "900 K": 310}}, "undoped_carriers_of_each_sign_per_cm3": {"300 K": 3.9e+20, "600 K": 4.9e+20, "900 K": 6.2e+20}, "fermi_level_above_the_conduction_band_bottom_eV": {"300 K": [0.24, 0.24, 0.25, 0.34], "600 K": [0.24, 0.24, 0.25, 0.34], "900 K": [0.23, 0.23, 0.24, 0.33]}, "conductivity_mass_in_electron_masses": {"300 K": [0.2, 0.2, 0.2, 0.23], "600 K": [0.22, 0.22, 0.22, 0.25], "900 K": [0.25, 0.25, 0.25, 0.28]}, "seebeck_mass_in_electron_masses": {"300 K": [1.8, 1.9, 1.9, 1.6], "600 K": [1.6, 1.6, 1.6, 1.4], "900 K": [1.4, 1.4, 1.4, 1.3]}, "highest_power_factor_over_relaxation_time_1e10_W_per_m_K2_s": {"300 K": 15, "600 K": 23, "900 K": 21}, "doping_at_that_power_factor_per_cm3": {"300 K": 6e+20, "600 K": 1e+21, "900 K": 1e+21}, "seebeck_coefficient_at_that_power_factor_microvolt_per_K": {"300 K": -32, "600 K": -37, "900 K": -35}, "overlap_of_these_bands_eV": 0.63}, "ground_state": {"method": "r²SCAN", "program": "dft", "energy_above_hull_meV_per_atom": 0, "magnetic_order": "none"}, "notes_on_the_results": {"notes": ["The undoped crystal's own electrons and holes change the coefficient by 10 μV/K or more up to 10²¹ per cm³ at 300 K, up to 10²¹ at 600 K and up to 10²¹ at 900 K, and the second set's often at heavier doping and lower temperature too. Those values hang on the overlap, and on giving electrons and holes the same relaxation time. HSE06 gives these bands no gap.", "The bands have an overlap of 0.63 eV, against an overlap of 0.68 eV without spin–orbit coupling. A narrow gap or an overlap can change much with the method, and these results with it.", "Within 0.3 eV of their bottom, the conduction bands have minima at a point near k = (0.25, 0, 0) (4 valleys), at a point near k = (0, 0, 0.75) (2 valleys, 0.14 eV higher), at a point near k = (0.14, 0.14, 0.78) (8 valleys, 0.17 eV higher), at a point near k = (0.36, 0.01, 0.85) (8 valleys, 0.24 eV higher) and further off at other points. Here k is in the reciprocal axes of the conventional cell. Valleys with a barrier of under 15 meV between them count as one.", "If the real crystal has a gap, even HSE06 may leave it too narrow or closed, since the structure was relaxed without one, which can move the bonds that set it.", "The undoped values hang on the overlap, and the coefficient above all on the assumption that electrons and holes have the same relaxation time. At 600 and 900 K the two sets disagree even in its sign, so the bands alone don't settle it.", "The highest power factor is sought among the dopings of 10¹⁷ to 10²¹ per cm³ that give the coefficient the carriers' own sign, and leave the Fermi level within 0.5 eV of the overlap. At 900 K it is still rising at one of those limits. At 300, 600 and 900 K its coefficient is under 100 μV/K in size, so the carriers' own conduction of heat would leave a poor thermoelectric."]}, "run_times": {"this_property": ["r²SCAN+SOC single point with band energies, 6 runs (12 atoms, 200 k-points): from 15 s (bands at 22 k-points) to 75 s (bands at 128 k-points) on 16 vCPUs, summing to 4.0 min.", "BoltzTraP2, band interpolation and Boltzmann transport (12 atoms, 11 bands, 624 irreducible k-points): 13 s on 4 vCPUs (AMD EPYC).", "BoltzTraP2, band interpolation and search for valleys (12 atoms, 11 bands, 624 irreducible k-points): 11 s on 4 vCPUs (AMD EPYC).", "Together these used 65 vCPU-minutes."]}}